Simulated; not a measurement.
{"formula": "In2Si2O7", "space_group": "Fd-3m", "property": "elastic stiffness", "method": {"name": "r²SCAN, from the stresses under strains of about 1% with the atoms relaxed, at 0 K", "program": "dft", "known_error": "In our tests of r²SCAN on semiconductors and insulators without moments, the bulk modulus was typically 6% from the measured one (167 crystals), and the shear modulus 4%, mostly too high (57)."}, "notes": ["The constants are the independent ones, in Voigt's notation.", "The first three moduli are a polycrystal's, as Hill's means of Reuss's and Voigt's bounds, and they give the sound speeds and the Debye temperature. The hydrostatic bulk modulus is a single crystal's, in the limit of zero pressure. The minimum conductivity is Cahill's estimate of what vibrations alone would carry in the same solid fully disordered, at high temperature, and isn't the crystal's.", "An elastically stable crystal can still have unstable vibrations.", "The remaining notes are on the crystal's structure and ground state.", "A real form can lie above another if it is made at high pressure or temperature. DFT can also misrank two forms, as r²SCAN puts rutile above anatase, and hcp Co above bcc.", "The gap in r²SCAN is typically 20 to 30% too narrow, by our tests."], "caution": "The crystal's structure or ground state is in some doubt; see the notes after the results.", "values": {"bulk_modulus_GPa": 263, "shear_modulus_GPa": 109, "young_modulus_GPa": 287, "poisson_ratio": 0.32, "elastically_stable": true, "elastic_constants_GPa": {"C11": 468, "C12": 160, "C44": 86.1}, "density_g_per_cm3": 6.3, "hydrostatic_bulk_modulus_GPa": 263, "bulk_modulus_bounds_GPa": [263, 263], "shear_modulus_bounds_GPa": [105, 113], "universal_anisotropy_index": 0.42, "bulk_over_shear_modulus": 2.41, "young_moduli_along_x_y_z_GPa": [387, 387, 387], "linear_compressibilities_along_x_y_z_per_TPa": [1.27, 1.27, 1.27], "longitudinal_sound_speed_km_per_s": 8.05, "transverse_sound_speed_km_per_s": 4.16, "mean_sound_speed_km_per_s": 4.66, "debye_temperature_K": 654, "minimum_lattice_thermal_conductivity_W_per_m_K": 2.0}, "measured": ["Measured on In2Si2O7 (C2/m): density 5112 kg/m³, or 5.112 g/cm³.", "Measured on In2Si2O7 (C2/m): density 5112 kg/m³."], "structure": {"origin_choice": 2, "cell": {"a": 9.432}, "sites": [["In", "16c", 0, 0, 0], ["Si", "16d", 0.5, 0.5, 0.5], ["O", "8a", 0.125, 0.125, 0.125], ["O", "48f", 0.4289, 0.125, 0.125]], "relaxed_in": "r²SCAN", "starting_structure": "a measured one from the Crystallography Open Database"}, "ground_state": {"method": "r²SCAN", "program": "dft", "energy_above_hull_meV_per_atom": 113, "magnetic_order": "none"}, "notes_on_the_results": {"notes": ["The remaining notes are on the crystal's structure and ground state.", "The crystal lies 113 meV per atom above another structure of this formula, a measured one (COD 8101227) in space group C2/m."]}, "run_times": {"this_property": ["r²SCAN relaxation in a fixed cell for the elastic constants, 3 runs (22 atoms, 5×5×5 k-mesh): from 4 s (1 step) to 21 s (5 steps) on 16 vCPUs (AMD EPYC), summing to 43 s."]}}